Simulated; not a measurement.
{"subject": "Diffusion of Se along the (11-21)[1-100] symmetric tilt boundary of Ru (hcp)", "series": ["Solutes and the host's own atoms diffusing along the (11-21)[1-100] symmetric tilt boundary of Ru (hcp), in which the moving element changes", "Diffusion of Se along grain boundaries of Ru (hcp), in which the boundary changes", "Diffusion of Se along the (11-21)[1-100] symmetric tilt boundary of metals, in which the host changes"], "method": "Plane-wave PAW r²SCAN, at a cutoff of 450 eV, with no spin–orbit coupling, zero-point energy, tunnelling or entropy. The periodic cell has 160 sites and one defect, 9.4 Å from its images. Its size is fixed, as are the atoms at its second boundary, 12.9 Å away. The perfect crystal's cell has 96 sites, and meshes that are about as dense. A learned potential proposed the defect's forms and the hops between them, some of several atoms at once, within about 4.5 Å of the boundary. An optimiser of ours then relaxed on r²SCAN's forces the forms that might be lowest, and the forms and saddles of the lowest routes, aiming at 0.03 eV/Å, on 5 k-points and with a Gaussian smearing of 0.25 eV. Those runs had no spin. Hops in which atoms pass from site to site in a ring round the cell were left out. Each relaxed hop was traced from end to end, in steps that move no atom by more than about 1 Å, so a short one may have no points but its ends and its top. No frequencies were calculated. Each energy is a single point on 29 k-points, with a search for lower electronic states, extrapolated from a smearing of 0.15 eV. There the program solves a few k-points and interpolates to the rest, and the search's trials take a coarser mesh. The other methods are such single points on r²SCAN's deciding structures, on 29 k-points, scaled to their own volume of Ru: PBEsol (360 eV, lengths × 0.9954) and RPBE (360 eV, lengths × 1.0116). Lengths, charges and moments are r²SCAN's. A route is a chain of hops that carries Se on without end, at least partly along the named direction, and its migration barrier is its highest point over that defect's lowest form. A guest and its vacancy or extra atom travel together, within about half the cell's width, so routes on which they part are left out. Each activation energy counts from the lowest state in its own cell, so where the boundary binds the mover it can have a higher one than the crystal and still carry more. An activation energy adds the cost of forming that defect from the lowest state of Se in the same cell, with the host's atoms taken from or given to the perfect crystal.", "known_errors": "In random cases without a gap, a second search, twice as hard and on another potential, changed the easiest direction's value by 0.03 eV on average (2% of the mean value), and by over 0.1 eV in 4 of 32, and the other direction's by 0.02 eV on average (1% of the mean value), and by over 0.1 eV in 3 of 32. In tests, mostly of metals' grain boundaries, a new search in a cell of about twice the area changed the easiest direction's value by 0.15 eV on average (8% of the mean value), and by over 0.1 eV in 7 of 12, and the other direction's by 0.13 eV on average (6% of the mean value), and by over 0.1 eV in 3 of 11. One ordered boundary or interface at 0 K isn't a real one, which is more disordered and has many routes.", "lab_check": "This sort missed its lab check, of activation energies in metals. Differences between guests in one metal were off by 0.41 eV, or 148% of their measured size. Differences between metals' self-diffusion were off by 0.50 eV, or 54% of their measured size. Most guests' measurements are of the triple product, which includes segregation, and were compared with the route's top over the guest in the perfect crystal. The median of three of our higher-energy boundaries stood for a polycrystal. Each was taken in its easiest direction, though a real polycrystal needs the harder ones too.", "clean_boundary": {"method": "r²SCAN", "crystal": "hcp", "disorientation_deg": 35.21, "energy_J_m2": 0.995, "excess_volume_A": 0.05, "work_of_separation_J_m2": 6.13, "roomiest_hole_radius_A": 1.89, "roomiest_hole_radius_in_the_bulk_A": 1.89, "repeat_in_coincidence_cells": 1, "found_by": "A search of 2,897 trials on interatomic potentials, ranked by the learned PET-MAD, varied the grains' slide, the boundary's number of atoms and its repeat, at the crystal's composition. r²SCAN relaxed the lowest candidates, and this is the lowest of those that ended soundly, or the simplest that ties with it."}, "in_the_perfect_crystal": [{"defect": "Se on a site", "searched": {"PET-MAD": {"starts": 5, "forms": 1}, "r²SCAN": {"forms": 1}}, "forms": [{"form": "A", "Se": {"neighbours_A": {"Ru": [2.67, 2.67, 2.67, 2.67, 2.68, 2.68, 2.75, 2.75, 2.76, 2.76, 2.76, 2.76]}, "next_atom_beyond_those_A": 3.78, "Voronoi_volume_A3": 14.1, "from_the_nearest_Ru_site_A": 0.01, "Bader_charge_e": -0.33}, "over_the_lowest_form_eV": {"r²SCAN": 0.0}}], "lowest_form_over_the_lowest_state_of_Se_here_eV": {"r²SCAN": 0.0, "PBEsol": 0.0, "RPBE": 0.0}}, {"defect": "Se in place of Ru, with one Ru vacancy", "searched": {"PET-MAD": {"starts": 40, "forms": 11, "paths": 32}, "r²SCAN": {"forms": 2, "paths": 2, "further_tops_looked_at": 1}}, "forms": [{"form": "A", "Se": {"neighbours_A": {"Ru": [2.53, 2.53, 2.55, 2.55, 2.78, 2.78, 2.81, 2.95, 2.95, 2.96, 2.96]}, "next_atom_beyond_those_A": 3.55, "Voronoi_volume_A3": 16.0, "from_the_nearest_Ru_site_A": 0.37, "Bader_charge_e": -0.33}, "emptiest_Ru_site_before_it_was_emptied": {"neighbours_A": {"Ru": [2.64, 2.64, 2.64, 2.64, 2.64, 2.64, 2.7, 2.7, 2.7, 2.7, 2.7, 2.7]}, "next_atom_beyond_those_A": 3.78, "Voronoi_volume_A3": 13.5}, "nearest_atom_to_that_site_now_A": 2.27, "Se_to_that_A": 2.27, "over_the_lowest_form_eV": {"r²SCAN": 0.0}}, {"form": "B", "Se": {"neighbours_A": {"Ru": [2.56, 2.56, 2.61, 2.64, 2.7, 2.7, 2.8, 2.8, 2.87, 2.93, 3.05]}, "next_atom_beyond_those_A": 3.59, "Voronoi_volume_A3": 15.7, "from_the_nearest_Ru_site_A": 0.28, "Bader_charge_e": -0.35}, "emptiest_Ru_site_before_it_was_emptied": {"neighbours_A": {"Ru": [2.64, 2.64, 2.64, 2.64, 2.64, 2.64, 2.7, 2.7, 2.7, 2.7, 2.7, 2.7]}, "next_atom_beyond_those_A": 3.78, "Voronoi_volume_A3": 13.5}, "nearest_atom_to_that_site_now_A": 2.42, "Se_to_that_A": 2.42, "over_the_lowest_form_eV": {"r²SCAN": 0.12}}], "lowest_form_over_the_lowest_state_of_Se_here_eV": {"r²SCAN": 1.99, "PBEsol": 2.25, "RPBE": 1.89}, "main_hops": [{"hop": 1, "between_forms": ["A", "A"], "atoms_that_move_A": [["Se", 1.9]], "Se_at_the_top": {"neighbours_A": {"Ru": [2.39, 2.39, 2.39, 2.39]}, "next_atom_beyond_those_A": 3.03, "Voronoi_volume_A3": 17.2, "Bader_charge_e": -0.24}, "top_over_its_two_ends_eV": {"r²SCAN": [0.16, 0.16]}, "top_over_the_lowest_form_eV": {"r²SCAN": 0.16}}, {"hop": 2, "between_forms": ["A", "B"], "atoms_that_move_A": [["Ru", 2.67]], "Ru_at_the_top": {"neighbours_A": {"Se": [2.38], "Ru": [2.45, 2.5, 2.63, 2.8, 2.86]}, "next_atom_beyond_those_A": 3.13, "Voronoi_volume_A3": 17.5, "Bader_charge_e": 0.08}, "top_over_its_two_ends_eV": {"r²SCAN": [2.05, 1.92]}, "top_over_the_lowest_form_eV": {"r²SCAN": 2.05}}], "lowest_route_in_any_direction": {"hops_in_a_repeat": 6, "repeat_A": 4.26, "highest_hop": 2, "migration_barrier_eV": {"r²SCAN": 2.05, "PBEsol": 2.08, "RPBE": 1.89}}}, {"defect": "Se as an interstitial, or on a site beside an interstitial Ru atom", "not_calculated": "The learned potential put this defect's forms, and any routes that it found, over 1 eV above another's."}], "at_the_boundary": [{"defect": "Se on a site", "searched": {"PET-MAD": {"starts": 23, "forms": 7}, "r²SCAN": {"forms": 3}}, "forms": [{"form": "A", "Se": {"height_A": 0.83, "neighbours_A": {"Ru": [2.5, 2.5, 2.53, 2.57, 2.61, 2.64, 2.66, 2.79, 2.84, 2.9, 3.12]}, "next_atom_beyond_those_A": 3.32, "Voronoi_volume_A3": 14.0, "from_the_nearest_Ru_site_A": 0.17, "Bader_charge_e": -0.32}, "over_the_lowest_form_eV": {"r²SCAN": 0.0}}, {"form": "B", "Se": {"height_A": 1.48, "neighbours_A": {"Ru": [2.46, 2.5, 2.52, 2.59, 2.59, 2.69, 2.7, 2.72, 2.83, 2.93]}, "next_atom_beyond_those_A": 3.14, "Voronoi_volume_A3": 13.9, "from_the_nearest_Ru_site_A": 0.14, "Bader_charge_e": -0.31}, "over_the_lowest_form_eV": {"r²SCAN": 0.01}}], "lowest_form_over_the_lowest_state_of_Se_here_eV": {"r²SCAN": 0.0, "PBEsol": 0.0, "RPBE": 0.0}}, {"defect": "Se in place of Ru, with one Ru vacancy", "searched": {"PET-MAD": {"starts": 267, "forms": 241, "paths": 795}, "r²SCAN": {"forms": 14, "paths": 16, "further_tops_looked_at": 17}}, "forms": [{"form": "A", "Se": {"height_A": 0.59, "neighbours_A": {"Ru": [2.5, 2.52, 2.53, 2.57, 2.65, 2.75, 2.82, 2.86, 3.05]}, "next_atom_beyond_those_A": 3.28, "Voronoi_volume_A3": 16.4, "from_the_nearest_Ru_site_A": 0.65, "Bader_charge_e": -0.33}, "emptiest_Ru_site_before_it_was_emptied": {"height_A": 1.34, "neighbours_A": {"Ru": [2.57, 2.58, 2.58, 2.63, 2.67, 2.67, 2.68, 2.69, 2.69, 2.7, 2.85, 3.11]}, "next_atom_beyond_those_A": 3.41, "Voronoi_volume_A3": 13.7}, "nearest_atom_to_that_site_now_A": 2.01, "Se_to_that_A": 2.01, "over_the_lowest_form_eV": {"r²SCAN": 0.0}}, {"form": "B", "Se": {"height_A": 1.15, "neighbours_A": {"Ru": [2.47, 2.5, 2.5, 2.7, 2.72, 2.74, 2.83, 3.01, 3.08]}, "next_atom_beyond_those_A": 3.13, "Voronoi_volume_A3": 16.5, "from_the_nearest_Ru_site_A": 0.53, "Bader_charge_e": -0.31}, "emptiest_Ru_site_before_it_was_emptied": {"height_A": 0.72, "neighbours_A": {"Ru": [2.52, 2.57, 2.61, 2.64, 2.65, 2.65, 2.66, 2.67, 2.7, 2.72, 2.99, 3.11]}, "next_atom_beyond_those_A": 3.41, "Voronoi_volume_A3": 13.7}, "nearest_atom_to_that_site_now_A": 2.05, "Se_to_that_A": 2.05, "over_the_lowest_form_eV": {"r²SCAN": 0.07}}, {"form": "C", "Se": {"height_A": 0.29, "neighbours_A": {"Ru": [2.49, 2.49, 2.5, 2.52, 2.52, 2.62, 2.71, 2.83, 3.05, 3.11]}, "next_atom_beyond_those_A": 3.39, "Voronoi_volume_A3": 14.8, "from_the_nearest_Ru_site_A": 0.38, "Bader_charge_e": -0.35}, "emptiest_Ru_site_before_it_was_emptied": {"height_A": 1.34, "neighbours_A": {"Ru": [2.57, 2.58, 2.58, 2.63, 2.67, 2.67, 2.68, 2.69, 2.69, 2.7, 2.85, 3.11]}, "next_atom_beyond_those_A": 3.41, "Voronoi_volume_A3": 13.7}, "nearest_atom_to_that_site_now_A": 2.37, "Se_to_that_A": 2.5, "over_the_lowest_form_eV": {"r²SCAN": 0.19}}, {"form": "D", "Se": {"height_A": 1.3, "neighbours_A": {"Ru": [2.45, 2.47, 2.5, 2.56, 2.62, 2.74, 2.75, 2.76, 2.94, 3.05]}, "next_atom_beyond_those_A": 3.22, "Voronoi_volume_A3": 14.6, "from_the_nearest_Ru_site_A": 0.21, "Bader_charge_e": -0.33}, "emptiest_Ru_site_before_it_was_emptied": {"height_A": 0.0, "neighbours_A": {"Ru": [2.58, 2.58, 2.61, 2.61, 2.65, 2.65, 2.71, 2.71, 2.78, 2.78, 2.85, 2.85]}, "next_atom_beyond_those_A": 3.63, "Voronoi_volume_A3": 13.7}, "nearest_atom_to_that_site_now_A": 2.38, "Se_to_that_A": 2.66, "over_the_lowest_form_eV": {"r²SCAN": 0.32}}, {"form": "E", "Se": {"height_A": 0.09, "neighbours_A": {"Ru": [2.48, 2.55, 2.6, 2.6, 2.61, 2.8, 2.8, 2.86, 2.96, 2.98, 3.11]}, "next_atom_beyond_those_A": 3.38, "Voronoi_volume_A3": 15.9, "from_the_nearest_Ru_site_A": 0.28, "Bader_charge_e": -0.33}, "emptiest_Ru_site_before_it_was_emptied": {"height_A": 1.34, "neighbours_A": {"Ru": [2.57, 2.58, 2.58, 2.63, 2.67, 2.67, 2.68, 2.69, 2.69, 2.7, 2.85, 3.11]}, "next_atom_beyond_those_A": 3.41, "Voronoi_volume_A3": 13.7}, "nearest_atom_to_that_site_now_A": 2.35, "Se_to_that_A": 2.35, "over_the_lowest_form_eV": {"r²SCAN": 0.47}}, {"form": "F", "Se": {"height_A": 1.15, "neighbours_A": {"Ru": [2.54, 2.55, 2.58, 2.6, 2.64, 2.65, 2.83, 2.98, 3.03, 3.15]}, "next_atom_beyond_those_A": 3.28, "Voronoi_volume_A3": 16.4, "from_the_nearest_Ru_site_A": 0.45, "Bader_charge_e": -0.32}, "emptiest_Ru_site_before_it_was_emptied": {"height_A": 0.0, "neighbours_A": {"Ru": [2.58, 2.58, 2.61, 2.61, 2.65, 2.65, 2.71, 2.71, 2.78, 2.78, 2.85, 2.85]}, "next_atom_beyond_those_A": 3.63, "Voronoi_volume_A3": 13.7}, "nearest_atom_to_that_site_now_A": 2.15, "Se_to_that_A": 2.15, "over_the_lowest_form_eV": {"r²SCAN": 0.54}}], "lowest_form_over_the_lowest_state_of_Se_here_eV": {"r²SCAN": 1.22, "PBEsol": 1.47, "RPBE": 1.18}, "main_hops": [{"hop": 1, "between_forms": ["E", "F"], "atoms_that_move_A": [["Se", 1.94]], "Se_at_the_top": {"height_A": 0.54, "neighbours_A": {"Ru": [2.42, 2.48, 2.49, 2.56, 2.78, 2.85]}, "next_atom_beyond_those_A": 3.18, "Voronoi_volume_A3": 17.3, "Bader_charge_e": -0.28}, "top_over_its_two_ends_eV": {"r²SCAN": [0.22, 0.15]}, "top_over_the_lowest_form_eV": {"r²SCAN": 0.69}}, {"hop": 2, "between_forms": ["C", "D"], "atoms_that_move_A": [["Se", 2.3]], "Se_at_the_top": {"height_A": 0.66, "neighbours_A": {"Ru": [2.32, 2.33, 2.41, 2.42, 2.46]}, "next_atom_beyond_those_A": 3.13, "Voronoi_volume_A3": 16.4, "Bader_charge_e": -0.29}, "top_over_its_two_ends_eV": {"r²SCAN": [0.87, 0.73]}, "top_over_the_lowest_form_eV": {"r²SCAN": 1.05}}, {"hop": 3, "between_forms": ["A", "one that isn't listed"], "atoms_that_move_A": [["Ru", 2.55]], "Ru_at_the_top": {"height_A": 0.06, "neighbours_A": {"Se": [2.44], "Ru": [2.51, 2.52, 2.61, 2.72, 2.74, 2.97, 3.05]}, "next_atom_beyond_those_A": 3.16, "Voronoi_volume_A3": 16.9, "Bader_charge_e": 0.07}, "top_over_the_lowest_form_eV": {"r²SCAN": 1.7}}, {"hop": 4, "between_forms": ["B", "D"], "atoms_that_move_A": [["Ru", 2.67]], "Ru_at_the_top": {"height_A": 0.33, "neighbours_A": {"Ru": [2.41, 2.46, 2.52], "Se": [2.45]}, "next_atom_beyond_those_A": 2.85, "Voronoi_volume_A3": 17.0, "Bader_charge_e": 0.09}, "top_over_its_two_ends_eV": {"r²SCAN": [1.68, 1.43]}, "top_over_the_lowest_form_eV": {"r²SCAN": 1.76}}, {"hop": 5, "between_forms": ["one that isn't listed", "one that isn't listed"], "atoms_that_move_A": [["Ru", 2.51]], "Ru_at_the_top": {"height_A": 0.67, "neighbours_A": {"Ru": [2.46, 2.51, 2.55, 2.86, 2.88, 2.9, 3.06, 3.06], "Se": [2.75]}, "next_atom_beyond_those_A": 3.26, "Voronoi_volume_A3": 17.4, "Bader_charge_e": 0.1}, "top_over_the_lowest_form_eV": {"r²SCAN": 1.9}}, {"hop": 6, "between_forms": ["C", "E"], "atoms_that_move_A": [["Ru", 2.68]], "Ru_at_the_top": {"height_A": 0.13, "neighbours_A": {"Se": [2.41], "Ru": [2.51, 2.61, 2.62, 2.65, 2.7, 2.79, 2.96]}, "next_atom_beyond_those_A": 3.23, "Voronoi_volume_A3": 16.8, "Bader_charge_e": 0.07}, "top_over_its_two_ends_eV": {"r²SCAN": [1.74, 1.45]}, "top_over_the_lowest_form_eV": {"r²SCAN": 1.93}}], "lowest_route_along_[1-100]": {"hops_in_a_repeat": 14, "repeat_A": {"[1-100]": 4.68, "[11-2-6]": 0.0}, "highest_hop": 4, "migration_barrier_eV": {"r²SCAN": 1.76, "PBEsol": 1.79, "RPBE": 1.63}}, "lowest_route_along_[11-2-6]": {"hops_in_a_repeat": 11, "repeat_A": {"[1-100]": 2.34, "[11-2-6]": 4.47}, "highest_hop": 6, "migration_barrier_eV": {"r²SCAN": 1.93, "PBEsol": 1.93, "RPBE": 1.78}}}, {"defect": "Se as an interstitial, or on a site beside an interstitial Ru atom", "not_calculated": "The learned potential put this defect's forms, and any routes that it found, over 1 eV above another's."}], "result": {"in the perfect crystal": {"carried_in_r²SCAN_by": "Se in place of Ru, with one Ru vacancy", "activation_energy_eV": {"r²SCAN": 4.03, "PBEsol": 4.33, "RPBE": 3.78}}, "along [1-100]": {"carried_in_r²SCAN_by": "Se in place of Ru, with one Ru vacancy", "activation_energy_eV": {"r²SCAN": 2.98, "PBEsol": 3.26, "RPBE": 2.81}}, "along [11-2-6]": {"carried_in_r²SCAN_by": "Se in place of Ru, with one Ru vacancy", "activation_energy_eV": {"r²SCAN": 3.15, "PBEsol": 3.4, "RPBE": 2.96}}, "segregation_energy_eV_negative_if_bound": {"r²SCAN": -1.1, "PBEsol": -1.09, "RPBE": -1.02}, "easiest_top_over_the_lowest_state_in_the_perfect_crystal_eV": {"r²SCAN": 1.88, "PBEsol": 2.16, "RPBE": 1.8}, "easiest_direction_less_the_perfect_crystal_eV": {"r²SCAN": -1.05, "PBEsol": -1.07, "RPBE": -0.97}, "agreement": "The methods agree on the sign. In r²SCAN, PBEsol and RPBE the activation energy is lower along the boundary. They span 0.10 eV, or 9% of the largest.", "with_the_segregation_energy_counted": {"about": "That difference plus the segregation energy is the change in the activation energy of the flux of Se, while it's dilute and in equilibrium with the perfect crystal. A strongly bound one soon fills its sites, and then gains less.", "easiest_direction_less_the_perfect_crystal_eV": {"r²SCAN": -2.16, "PBEsol": -2.17, "RPBE": -1.98}, "agreement": "The methods agree on the sign. In r²SCAN, PBEsol and RPBE that flux has a lower activation energy along the boundary. They span 0.19 eV, or 9% of the largest."}, "log10_rates": {"about": "The common logarithm of (kT/h) exp(−E/kT), per second, with that activation energy as E. The prefactor is assumed, and entropies and correlation are left out, so it may be off by a few powers of ten.", "at_100_C": {"easiest direction": {"r²SCAN": -27.4, "PBEsol": -31.1, "RPBE": -25.1, "spread": 6.0}, "perfect crystal": {"r²SCAN": -41.5, "PBEsol": -45.6, "RPBE": -38.2, "spread": 7.4}}, "at_400_C": {"easiest direction": {"r²SCAN": -9.2, "PBEsol": -11.3, "RPBE": -7.9, "spread": 3.4}, "perfect crystal": {"r²SCAN": -17.0, "PBEsol": -19.3, "RPBE": -15.2, "spread": 4.1}}}}, "structures": {"of": "Se in place of Ru, with one Ru vacancy, at the boundary, relaxed in r²SCAN", "cell_A": [[9.3673, 0.0, 0.0], [-4.6836, 8.9433, 0.0], [0.0, 0.0, 25.8807]], "boundary_at_z_A": 12.94, "symbols": "Ru Ru Ru Ru Ru Ru Ru Ru Ru Ru Ru Ru Ru Ru Ru Ru Ru Ru Ru Ru Ru Ru Ru Ru Ru Ru Ru Ru Ru Ru Ru Ru Ru Ru Ru Ru Ru Ru Ru Ru Ru Ru Ru Ru Ru Ru Ru Ru Ru Ru Ru Ru Ru Ru Ru Ru Ru Ru Ru Ru Ru Ru Ru Ru Ru Ru Ru Ru Ru Ru Ru Ru Ru Ru Ru Ru Ru Ru Ru Ru Ru Ru Ru Ru Ru Ru Ru Ru Ru Ru Ru Ru Ru Ru Ru Ru Ru Ru Ru Ru Ru Ru Ru Ru Ru Ru Ru Ru Ru Ru Ru Ru Ru Ru Ru Ru Ru Ru Ru Ru Ru Ru Ru Ru Ru Ru Ru Ru Ru Ru Ru Ru Ru Ru Ru Ru Ru Ru Ru Ru Ru Ru Ru Ru Ru Ru Ru Ru Ru Ru Ru Ru Ru Ru Ru Ru Ru Ru Se", "lowest_form_A": [[2.34, 2.52, 0.0], [1.03, 0.38, 0.72], [0.16, 2.82, 1.34], [3.35, 0.81, 1.94], [1.33, 0.81, 23.94], [-0.16, 2.82, 24.54], [3.65, 0.38, 25.16], [0.0, 6.99, 0.0], [-1.31, 4.85, 0.72], [-2.18, 7.29, 1.34], [1.01, 5.28, 1.94], [-1.01, 5.28, 23.94], [-2.5, 7.29, 24.54], [1.31, 4.85, 25.16], [7.02, 2.52, 0.0], [5.72, 0.38, 0.72], [4.84, 2.82, 1.34], [8.03, 0.81, 1.94], [6.02, 0.81, 23.94], [4.53, 2.82, 24.54], [8.33, 0.38, 25.16], [4.68, 6.99, 0.0], [3.38, 4.85, 0.72], [2.5, 7.29, 1.34], [5.69, 5.28, 1.94], [3.68, 5.28, 23.94], [2.18, 7.29, 24.54], [5.99, 4.85, 25.16], [2.49, 3.23, 2.61], [0.97, 1.2, 3.25], [0.18, 3.65, 3.89], [3.3, 1.62, 4.55], [2.52, 4.07, 5.19], [0.96, 2.04, 5.84], [2.51, -0.0, 6.48], [3.3, 2.42, 7.11], [0.17, 0.4, 7.76], [0.95, 2.85, 8.41], [2.51, 0.81, 9.08], [-1.4, 3.25, 9.67], [0.13, 1.26, 10.33], [0.94, 3.69, 11.04], [2.5, 1.67, 11.61], [-0.06, 1.99, 12.93], [1.43, 4.05, 13.72], [2.19, 1.62, 14.28], [-0.97, 3.66, 14.92], [-0.14, 1.23, 15.54], [1.4, 3.25, 16.19], [2.17, 0.81, 16.83], [-0.94, 2.85, 17.46], [-0.17, 0.4, 18.12], [1.39, 2.44, 18.77], [2.17, -0.01, 19.41], [-0.96, 2.03, 20.05], [2.17, 4.06, 20.69], [1.38, 1.62, 21.34], [-0.18, 3.65, 21.99], [3.72, 1.2, 22.63], [2.19, 3.22, 23.27], [0.15, 7.7, 2.61], [-1.38, 5.67, 3.25], [-2.16, 8.13, 3.89], [0.96, 6.09, 4.55], [0.18, 8.53, 5.19], [-1.38, 6.51, 5.84], [0.17, 4.48, 6.5], [0.96, 6.91, 7.1], [-2.18, 4.89, 7.76], [-1.38, 7.31, 8.43], [0.17, 5.29, 9.05], [-3.72, 7.76, 9.7], [-2.19, 5.71, 10.35], [-1.34, 8.13, 11.01], [-3.67, 8.64, 12.22], [-2.49, 6.53, 13.03], [-1.0, 8.56, 13.65], [-0.11, 6.1, 14.23], [-3.35, 8.13, 14.91], [-2.5, 5.7, 15.53], [-0.96, 7.74, 16.17], [-0.17, 5.3, 16.81], [-3.3, 7.31, 17.47], [-2.51, 4.88, 18.12], [-0.96, 6.9, 18.77], [-0.17, 4.47, 19.4], [-3.3, 6.5, 20.04], [-0.18, 8.53, 20.69], [-0.96, 6.09, 21.34], [-2.53, 8.12, 21.99], [1.38, 5.67, 22.63], [-0.16, 7.7, 23.27], [7.18, 3.23, 2.61], [5.65, 1.2, 3.25], [4.86, 3.65, 3.89], [7.98, 1.62, 4.54], [7.2, 4.06, 5.2], [5.64, 2.03, 5.83], [7.2, 0.0, 6.47], [7.98, 2.45, 7.14], [4.85, 0.39, 7.76], [5.63, 2.84, 8.4], [7.19, 0.81, 9.06], [3.3, 3.28, 9.71], [4.82, 1.21, 10.32], [5.61, 3.62, 10.94], [7.11, 1.63, 11.68], [3.36, 4.11, 12.2], [4.7, 1.95, 12.91], [6.11, 4.05, 13.54], [6.91, 1.65, 14.28], [3.74, 3.65, 14.86], [4.54, 1.23, 15.54], [6.07, 3.26, 16.17], [6.85, 0.81, 16.82], [3.74, 2.85, 17.47], [4.51, 0.4, 18.12], [6.07, 2.44, 18.76], [6.85, -0.0, 19.4], [3.72, 2.03, 20.04], [6.85, 4.06, 20.68], [6.07, 1.62, 21.34], [4.5, 3.65, 21.99], [8.4, 1.2, 22.63], [6.87, 3.22, 23.27], [4.84, 7.7, 2.61], [3.31, 5.67, 3.25], [2.52, 8.13, 3.89], [5.65, 6.1, 4.54], [4.86, 8.54, 5.19], [3.3, 6.5, 5.83], [4.85, 4.47, 6.47], [5.64, 6.91, 7.11], [2.52, 4.88, 7.75], [3.3, 7.33, 8.39], [4.85, 5.3, 9.07], [0.95, 7.73, 9.72], [2.49, 5.72, 10.31], [3.33, 8.13, 11.0], [4.85, 6.13, 11.58], [1.0, 8.53, 12.17], [2.28, 6.43, 12.9], [3.66, 8.54, 13.66], [4.53, 6.09, 14.22], [1.35, 8.12, 14.88], [2.19, 5.7, 15.54], [3.72, 7.73, 16.17], [4.52, 5.28, 16.81], [1.38, 7.32, 17.47], [2.17, 4.88, 18.12], [3.73, 6.9, 18.77], [4.51, 4.47, 19.4], [1.38, 6.5, 20.04], [4.51, 8.53, 20.69], [3.72, 6.09, 21.34], [2.16, 8.12, 21.99], [6.06, 5.67, 22.63], [4.53, 7.7, 23.27], [-0.97, 4.64, 12.35]], "top_of_the_easiest_route_A": [[2.34, 2.52, 0.0], [1.03, 0.38, 0.72], [0.16, 2.82, 1.34], [3.35, 0.81, 1.94], [1.33, 0.81, 23.94], [-0.16, 2.82, 24.54], [3.65, 0.38, 25.16], [0.0, 6.99, 0.0], [-1.31, 4.85, 0.72], [-2.18, 7.29, 1.34], [1.01, 5.28, 1.94], [-1.01, 5.28, 23.94], [-2.5, 7.29, 24.54], [1.31, 4.85, 25.16], [7.02, 2.52, 0.0], [5.72, 0.38, 0.72], [4.84, 2.82, 1.34], [8.03, 0.81, 1.94], [6.02, 0.81, 23.94], [4.53, 2.82, 24.54], [8.33, 0.38, 25.16], [4.68, 6.99, 0.0], [3.38, 4.85, 0.72], [2.5, 7.29, 1.34], [5.69, 5.28, 1.94], [3.68, 5.28, 23.94], [2.18, 7.29, 24.54], [5.99, 4.85, 25.16], [2.51, 3.23, 2.61], [0.98, 1.21, 3.25], [0.2, 3.67, 3.89], [3.32, 1.64, 4.54], [2.55, 4.09, 5.19], [1.0, 2.06, 5.83], [2.55, 0.03, 6.47], [3.34, 2.47, 7.11], [0.22, 0.44, 7.73], [1.01, 2.89, 8.38], [2.58, 0.82, 9.01], [-1.33, 3.33, 9.72], [0.15, 1.28, 10.21], [1.04, 3.66, 11.05], [-1.21, 4.17, 12.33], [0.7, 0.75, 12.61], [1.22, 3.95, 13.6], [2.2, 1.61, 14.36], [-1.07, 3.62, 14.89], [-0.23, 1.19, 15.5], [1.31, 3.22, 16.2], [2.11, 0.79, 16.83], [-1.01, 2.81, 17.48], [-0.22, 0.38, 18.09], [1.34, 2.41, 18.77], [2.13, -0.03, 19.41], [-0.99, 2.0, 20.04], [2.13, 4.04, 20.69], [1.36, 1.6, 21.34], [-0.2, 3.64, 21.99], [3.7, 1.19, 22.63], [2.18, 3.22, 23.27], [0.16, 7.71, 2.61], [-1.36, 5.68, 3.25], [-2.14, 8.14, 3.89], [0.98, 6.11, 4.54], [0.2, 8.56, 5.19], [-1.35, 6.53, 5.84], [0.21, 4.5, 6.47], [0.99, 6.93, 7.12], [-2.12, 4.9, 7.76], [-1.34, 7.34, 8.41], [0.22, 5.32, 9.07], [-3.67, 7.77, 9.64], [-2.17, 5.75, 10.36], [-1.4, 8.17, 11.04], [0.2, 6.18, 11.56], [-2.47, 6.48, 12.96], [-1.0, 8.48, 13.7], [-0.2, 6.0, 14.24], [-3.38, 8.1, 14.89], [-2.56, 5.67, 15.53], [-1.02, 7.69, 16.18], [-0.23, 5.25, 16.82], [-3.34, 7.29, 17.46], [-2.56, 4.85, 18.13], [-1.0, 6.88, 18.77], [-0.21, 4.44, 19.4], [-3.34, 6.48, 20.05], [-0.21, 8.51, 20.69], [-0.98, 6.08, 21.34], [-2.54, 8.11, 21.99], [1.36, 5.66, 22.63], [-0.16, 7.69, 23.27], [7.19, 3.23, 2.61], [5.66, 1.21, 3.25], [4.88, 3.67, 3.89], [8.01, 1.64, 4.54], [7.23, 4.09, 5.2], [5.68, 2.06, 5.84], [7.23, 0.03, 6.47], [8.03, 2.48, 7.11], [4.9, 0.44, 7.76], [5.7, 2.89, 8.41], [7.25, 0.86, 9.07], [3.4, 3.33, 9.7], [5.03, 1.27, 10.34], [5.76, 3.67, 11.05], [7.43, 1.67, 11.71], [3.52, 4.29, 12.31], [4.49, 1.96, 12.96], [5.95, 4.03, 13.64], [6.75, 1.58, 14.27], [3.65, 3.64, 14.91], [4.49, 1.2, 15.54], [6.01, 3.23, 16.2], [6.8, 0.78, 16.82], [3.68, 2.82, 17.49], [4.47, 0.37, 18.13], [6.02, 2.4, 18.77], [6.82, -0.03, 19.41], [3.69, 2.01, 20.05], [6.82, 4.04, 20.69], [6.04, 1.6, 21.34], [4.48, 3.64, 21.99], [8.38, 1.19, 22.63], [6.86, 3.22, 23.27], [4.85, 7.71, 2.61], [3.32, 5.68, 3.25], [2.54, 8.14, 3.89], [5.67, 6.11, 4.54], [4.89, 8.55, 5.18], [3.33, 6.53, 5.83], [4.89, 4.5, 6.47], [5.68, 6.94, 7.13], [2.56, 4.91, 7.76], [3.33, 7.35, 8.41], [4.91, 5.33, 9.07], [1.0, 7.79, 9.72], [2.5, 5.71, 10.34], [3.34, 8.15, 10.97], [4.92, 6.27, 11.58], [1.13, 8.64, 12.31], [2.19, 6.4, 13.02], [3.54, 8.49, 13.59], [4.49, 6.06, 14.23], [1.28, 8.07, 14.92], [2.11, 5.64, 15.53], [3.67, 7.68, 16.17], [4.45, 5.25, 16.83], [1.34, 7.27, 17.48], [2.12, 4.84, 18.13], [3.69, 6.88, 18.76], [4.47, 4.45, 19.41], [1.35, 6.48, 20.05], [4.48, 8.52, 20.69], [3.7, 6.08, 21.34], [2.14, 8.11, 21.99], [6.04, 5.66, 22.63], [4.52, 7.69, 23.27], [2.64, 1.66, 11.4]]}, "run_times": ["search for forms and paths on the learned potential PET-MAD, 13 runs (95 to 160 atoms): 2 to 2,913 s each on 8 vCPUs (AMD EPYC, Intel Xeon).", "search for forms and paths on the learned potential PET-MAD, 2 runs (159 to 161 atoms): 4,410 to 9,850 s each on 16 vCPUs (AMD EPYC).", "force constants on the learned potential PET-MAD, from which DFT's optimiser starts, 13 runs (159 to 160 atoms): 50 to 271 s each on 8 vCPUs (AMD EPYC, Intel Xeon).", "r²SCAN relaxations of forms, paths and saddles in the DFT code, 15 runs (159 to 160 atoms): 16 to 130 s each on one H100.", "r²SCAN single point, with a search for lower electronic states, in the DFT code, 15 runs (159 to 160 atoms): 59 to 85 s each on one H100.", "PBEsol stresses of the perfect crystal, for its lattice, in the DFT code (2 atoms): 13 s on 16 vCPUs (AMD EPYC).", "PBEsol single point, with a search for lower electronic states, in the DFT code, 7 runs (159 to 160 atoms): 28 to 30 s each on one H100.", "RPBE stresses of the perfect crystal, for its lattice, in the DFT code (2 atoms): 13 s on 16 vCPUs (AMD EPYC).", "RPBE single point, with a search for lower electronic states, in the DFT code, 8 runs (159 to 160 atoms): 29 to 34 s each on one H100.", "PBEsol single point, with a search for lower electronic states, in the DFT code (160 atoms): 29 s on one H200.", "r²SCAN relaxations of forms, paths and saddles in the DFT code, 5 runs (95 to 96 atoms): 254 to 558 s each on 8 vCPUs (AMD EPYC 9755).", "r²SCAN single point, with a search for lower electronic states, in the DFT code, 6 runs (95 to 96 atoms): 676 to 1,302 s each on 8 vCPUs (AMD EPYC, AMD EPYC 9755).", "PBEsol single point, with a search for lower electronic states, in the DFT code, 4 runs (95 to 96 atoms): 238 to 636 s each on 8 vCPUs (AMD EPYC, AMD EPYC 9755).", "RPBE single point, with a search for lower electronic states, in the DFT code, 4 runs (95 to 96 atoms): 251 to 533 s each on 8 vCPUs (AMD EPYC, AMD EPYC 9755)."]}